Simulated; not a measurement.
{"series": "The residual resistivity of amorphous Ru–W–N with about 10 at.% N", "what_changes": "the share of W, in place of Ru", "about": "These values are gathered from the members' own records, and the series may have further members that aren't given here. A pair of members is compared in the methods that have both. The methods disagree on it if two put it in opposite orders, each by more than any stated margin, and it's otherwise too close to tell if one is within that margin. Signs are counted likewise. A percentage is null where the mean size is within the margin. Agreement between methods doesn't show that they're right.", "quantities": [{"quantity": "the residual resistivity, in µΩ·cm", "methods_and_checks": ["The Kubo–Greenwood formula on plane-wave DFT in VASP, with our own extrapolation from an added scattering rate η to none, in three glasses of about 140 atoms that a learned potential quenched, with their atoms at rest after relaxations by a learned potential and then PBEsol. The cells' scatter leaves a value unsure by several per cent or more, in all the methods alike, so close members' order is unsure. We haven't tested the size of the glass's cell, or the speed of its quench. This method missed its lab check on glasses. r²SCAN (or PBEsol, for one with moments) was off by a factor of 1.5 on average, where our limit for passing is 1.35, against the measured resistivities of 14 amorphous alloys of transition metals with Si, Al or N. It was too low for 12 of them, and sevenfold too low for the richest in Si. It also put two of Ti with Si in the wrong order, among three pairs that differ only in composition. All were of two elements, only one had N, and none had Cu, Ru, Rh, Ir, B, C, O or two transition metals."], "members": [{"member": "17.9 at.% W", "r²SCAN": 115.0, "PBEsol": 112.0, "LDA": 111.0}, {"member": "35.7 at.% W", "note": "A relaxation stopped early, with forces of up to 0.11 eV/Å and pressures of up to 0.2 GPa.", "r²SCAN": 131.0, "PBEsol": 126.0, "LDA": 125.0}, {"member": "54.3 at.% W", "r²SCAN": 137.0, "PBEsol": 131.0, "LDA": 129.0}], "agreement": {"margin": 10.0, "all methods": {"on_each_member's_sign": {"agree": 3, "disagree": 0}, "on_each_pair's_order": {"agree": 2, "disagree": 0, "too_close_to_tell": 1}}, "PBEsol against r²SCAN": {"on_each_member's_sign": {"agree": 3, "disagree": 0}, "on_each_pair's_order": {"agree": 2, "disagree": 0, "too_close_to_tell": 1}, "mean_difference": -4.67, "mean_absolute_difference_as_percent_of_the_mean_size": 3.7, "mean_absolute_difference_in_changes_between_members_as_percent_of_their_mean_size": 13.6}, "LDA against r²SCAN": {"on_each_member's_sign": {"agree": 3, "disagree": 0}, "on_each_pair's_order": {"agree": 2, "disagree": 0, "too_close_to_tell": 1}, "mean_difference": -6.0, "mean_absolute_difference_as_percent_of_the_mean_size": 4.7, "mean_absolute_difference_in_changes_between_members_as_percent_of_their_mean_size": 18.2}}}]}